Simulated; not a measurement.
{"formula": "Zr2TiPd", "space_group": "P4/mmm", "property": "magnetic moments under pressure", "method": {"name": "r²SCAN, from cells of slightly less and more volume with the shape and atoms relaxed, at 0 K", "program": "dft", "known_error": "In our tests of r²SCAN on three strongly magnetic metals, the net moment's fall with pressure was within 12% of the measured one in two of them, but three times too small in YFe₂, and in 29 crystals whose d ln m/d ln V was 1 or more, another meta-GGA found no magnetic order in half, and typically differed by a factor of two in the rest."}, "caution": "The crystal's structure or ground state is in some doubt; see the notes after the results.", "structure": {"cell": {"a": 3.363, "c": 6.844}, "sites": [["Zr", "2g", 0, 0, 0.2555], ["Ti", "1c", 0.5, 0.5, 0], ["Pd", "1d", 0.5, 0.5, 0.5]], "relaxed_in": "r²SCAN", "starting_structure": "a calculated one from the Alexandria database"}, "values": {"log_moment_slope_with_log_volume": 2.34, "hydrostatic_bulk_modulus_GPa": 117}, "ground_state": {"method": "r²SCAN", "program": "dft", "energy_above_hull_meV_per_atom": 27, "magnetic_order": "antiferromagnetic"}, "notes_on_the_results": {"notes": ["With 2% less and more volume (steps of 0.02 in ln V), and the shape and atoms relaxed, in the same magnetic order, the pressure changes by +2.41 and −2.25 GPa, which is a bulk modulus of 117 GPa. Each 1% of volume changes a by 0.37% and c by 0.27%.", "The integral of the spin density's size, which is 0.48 μB per atom, changes by −5.03% when squeezed and by +4.34% when stretched, so d ln m/d ln V is 2.34.", "The remaining notes are on the crystal's structure and ground state.", "Only some starts reach its moments, and DFT often gives such a metal moments that the real one lacks, so this one's may not be real."]}, "run_times": {"this_property": ["r²SCAN relaxation in a fixed cell, 7 runs (8 atoms, 576 k-points, spin-polarised): from 9 s (1 step) to 25 s (2 steps) on 16 vCPUs (AMD EPYC), summing to 1.8 min."]}}